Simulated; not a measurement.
{"title": "Si₃H₈(g) + H* → SiH₃* + Si₂H₆(g), at a surface Si atom on H-covered Si(001)-2×1", "sort": "exchange with a surface group", "process": "epitaxy on Si from the vapour, or its doping, pretreatment or contamination", "equation": "Si₃H₈(g) + H* → SiH₃* + Si₂H₆(g)", "surface": "H-covered Si(001)-2×1: rows of dimers, eight to a cell. Each dangling bond bears H. The site is a surface Si atom. In the equation, * marks a group on the surface.", "molecules": ["trisilane"], "series": [{"series": "exchange with a surface group, as the reaction changes (crystal: Si; face: (001)-2×1; cover of the other sites: H; at a surface Si atom)", "what_changes": "the reaction", "here": "Si₃H₈(g) + H* → SiH₃* + Si₂H₆(g)"}, {"series": "exchange with a surface group, as the crystal changes (reaction: Si₃H₈(g) + H* → SiH₃* + Si₂H₆(g); face: (001)-2×1; cover of the other sites: H)", "what_changes": "the crystal", "here": "Si, at a surface Si atom"}, {"series": "exchange with a surface group, as the crystal changes (reaction: Si₃H₈(g) + H* → SiH₃* + Si₂H₆(g); face: (001)-2×1; cover of the other sites: H; strain: that of growth on Si; at a surface Si atom)", "what_changes": "the crystal", "here": "Si"}, {"series": "exchange with a surface group, as the face changes (reaction: Si₃H₈(g) + H* → SiH₃* + Si₂H₆(g); crystal: Si; cover of the other sites: H)", "what_changes": "the face", "here": "(001)-2×1, at a surface Si atom"}, {"series": "exchange with a surface group, as the site's atoms change (reaction: Si₃H₈(g) + H* → SiH₃* + Si₂H₆(g); crystal: Si; face: (001)-2×1; cover of the other sites: H)", "what_changes": "the site's atoms", "here": "at a surface Si atom"}, {"series": "exchange with a surface group, as the strain changes (reaction: Si₃H₈(g) + H* → SiH₃* + Si₂H₆(g); crystal: Si; face: (001)-2×1; cover of the other sites: H; at a surface Si atom)", "what_changes": "the strain", "here": "none"}, {"series": "exchange with a surface group, as a guest atom changes (reaction: Si₃H₈(g) + H* → SiH₃* + Si₂H₆(g); crystal: Si; face: (001)-2×1; cover of the other sites: H; at a surface Si atom)", "what_changes": "a guest atom", "here": "none"}], "method": {"slab": "The slab has 7 atomic layers, and was built at the bulk's r²SCAN+rVV10 lattice constants. Its lowest two layers are held, as is the underside's ending of H. The top's reconstruction and cover were chosen, and weren't tested against others. For this record DFT relaxed all but the 64 held atoms of the slab's 160 (Si₁₁₂H₄₈), in a periodic cell of 15.37 by 15.37 Å at 90° (2.36 nm²) that is 27.5 Å high.", "dft": "Plane-wave PAW DFT in our DFT code, with a cutoff of 510 eV (around which the plane waves fade out), the single k-point (0.25, 0.25), Gaussian smearing of 0.02 eV and a dipole correction. Each gas is one molecule in a box, at the same cutoff. Structures were converged on r²SCAN+rVV10's own forces, to 0.03 eV/Å unless a doubt says otherwise, by our optimiser, in which a learned potential only chooses the next point. Each energy is then a single point with a search for lower electronic states, magnetic ones included. The values in HSE06-D3(BJ), rev-vdW-DF2, RPBE and ωB97M-V are such single points on r²SCAN+rVV10's structures, and not those methods' own minima or saddles. RPBE has no dispersion term, so can put a state that dispersion binds, as it does a large adsorbed molecule, far too high.", "search": "Paths were searched with the potential PET-MAD (PET-MAD-S 1.6, learned from r²SCAN without spin), with D3(BJ) added. From 2 choices of reacting atoms it relaxed 144 poses with the bonds half made, tried to climb from 22 of them to saddles, and drove the bonds from 10 other starts, and found 15 paths, repeats included. The choices were of these sorts: the two bonds swap partners; the molecule's Si atom gives one of its own H atoms to the leaving group, and takes the surface's. 4 of the lowest paths were then tried in DFT. The record gives one that runs downhill from the gas if there is one, and otherwise the lowest, preferring those without side reactions. Each saddle has a negative curvature in DFT, and was followed down on both sides. A lower path, or another reaction altogether, may exist. Any barrier between the gas and the path's start wasn't searched for in DFT.", "clusters": "A value “on a cluster” is the slab's in ωB97M-V, plus the named method's less ωB97M-V's on H18Si7, which is cut from each structure around the reacting atoms, with H on its 8 cut bonds. A gas is its own cluster. Those runs are our DFT code's, all-electron and scalar-relativistic, with the functionals in x2c-TZVPPall with added diffuse functions, and with no counterpoise correction. CCSD(T) is on restricted Hartree–Fock orbitals, with a frozen core and frozen natural orbitals, in x2c-TZVPPall, and MP2 adds the step to x2c-QZVPPall with diffuse functions, without extrapolating. Whatever the cluster leaves out, such as most of a molecule's binding by dispersion, stays the hybrid's. As a test of the cut, the change from r²SCAN+rVV10 to ωB97M-V in the barrier differs by 0.05 eV between cluster and slab, or 3% of that value.", "zero_point_terms": "They are harmonic, from the vibrations of 17 atoms at and around the reacting bonds, with all the others held. Each is for r²SCAN+rVV10's own states, and needn't suit a method whose value is between others.", "warnings": "The optimiser's points go through the program's interface for dynamics, which can warn of a trajectory's energy whenever the search jumps to an unrelated structure. A real change of electronic state at a given structure shows against its single point, and is then listed as a doubt."}, "known_errors": ["This sort of step hasn't been checked against measurements. Where 17 of our saddles' energies from the gas were set against experiments, mostly for small molecules on silicon and metals, r²SCAN+rVV10 was off by 0.38 eV on average (70% of their mean size), and too low in 16. On the same structures the error was 0.30 eV (55%) in rev-vdW-DF2, 0.28 eV (51%) in RPBE.", "In 94 random steps of this kind, a second search with two to four times the tries found a path more than 0.1 eV lower, or one with no barrier, in 6, where barriers averaged 1.0 eV. Six slower ones hadn't ended, and neither search can find a mechanism that wasn't among its routes.", "On our structures, mostly of non-metals, VASP's single points repeated 133 of r²SCAN+rVV10's barriers to 0.008 eV on average (1% of their mean size), and 159 reaction energies to 0.012 eV (1%). A finer k-mesh moved such values by under 0.01 eV on average (under 1%), and by 0.17 eV at most.", "Energies are electronic ones, extrapolated to no smearing, with no zero-point, thermal or entropy terms and no spin–orbit coupling. They hold for this slab and coverage, and the slab's size wasn't varied for this case."], "reacting_bonds": {"site_and_mechanism": "the molecule's Si atom gives one of its own H atoms to the leaving group, and takes the surface's", "bonds_to_form": ["Si162–Si11", "Si162–H159", "H163–Si161"], "bonds_to_break": ["Si162–Si161", "Si162–H163", "Si11–H159"]}, "outcome": "One saddle was found on the path.", "values": [{"quantity": "barrier", "definition": "The energy of the saddle less that of the adsorbed complex. The path itself starts 0.05 eV above the latter, and no barrier between those two was calculated.", "eV": {"r²SCAN+rVV10": 1.87, "CCSD(T) on a cluster": 2.02, "HSE06-D3(BJ)": 1.84, "rev-vdW-DF2": 1.75, "RPBE": 1.57, "ωB97M-V": 1.9}, "agreement": "The slab's 4 methods with dispersion span 0.15 eV, or 8% of r²SCAN+rVV10's value.", "zero_point_term_to_add_eV": {"r²SCAN+rVV10": -0.05}}, {"quantity": "saddle's energy from the gas", "definition": "The energy of the saddle less that of the reactants apart. It's negative where the saddle lies below the gas's level.", "eV": {"r²SCAN+rVV10": 1.44, "CCSD(T) on a cluster": 1.43, "HSE06-D3(BJ)": 1.18, "rev-vdW-DF2": 1.3, "RPBE": 2.01, "ωB97M-V": 1.29}, "agreement": "The slab's 4 methods with dispersion agree on the sign, and span 0.26 eV, or 18% of r²SCAN+rVV10's value. RPBE, without dispersion, has the same sign as r²SCAN+rVV10.", "zero_point_term_to_add_eV": {"r²SCAN+rVV10": -0.01}}, {"quantity": "reverse barrier", "definition": "The energy of the saddle less that of the path's end.", "eV": {"r²SCAN+rVV10": 1.94, "CCSD(T) on a cluster": 2.07, "HSE06-D3(BJ)": 1.89, "rev-vdW-DF2": 1.83, "RPBE": 1.83, "ωB97M-V": 1.93}, "agreement": "The slab's 4 methods with dispersion span 0.11 eV, or 6% of r²SCAN+rVV10's value.", "zero_point_term_to_add_eV": {"r²SCAN+rVV10": -0.04}}, {"quantity": "largest rise", "definition": "Each method's own largest rise from one state to a later one, between the reactants and the products, among the states that it calculated. In r²SCAN+rVV10 it's from the adsorbed complex to the saddle.", "eV": {"r²SCAN+rVV10": 1.87, "CCSD(T) on a cluster": 2.02, "HSE06-D3(BJ)": 1.84, "rev-vdW-DF2": 1.75, "RPBE": 2.01, "ωB97M-V": 1.9}, "agreement": "The slab's 4 methods with dispersion span 0.15 eV, or 8% of r²SCAN+rVV10's value.", "zero_point_term_to_add_eV": {"r²SCAN+rVV10": -0.05}}, {"quantity": "adsorption energy", "definition": "The energy of the adsorbed complex less that of the reactants apart. It's negative where the gas binds, before it reacts. Only places near the reacting sites were searched.", "eV": {"r²SCAN+rVV10": -0.43, "CCSD(T) on a cluster": -0.58, "HSE06-D3(BJ)": -0.66, "rev-vdW-DF2": -0.45, "RPBE": 0.44, "ωB97M-V": -0.61}, "agreement": "The slab's 4 methods with dispersion agree on the sign, and span 0.23 eV, or 53% of r²SCAN+rVV10's value. RPBE, without dispersion, has the opposite sign to r²SCAN+rVV10.", "zero_point_term_to_add_eV": {"r²SCAN+rVV10": 0.04}}, {"quantity": "reaction energy", "definition": "The energy of the products apart less that of the reactants apart. It's negative where the step releases energy. The surface after was relaxed from this path's end, and may not be in its lowest form.", "eV": {"r²SCAN+rVV10": -0.23, "CCSD(T) on a cluster": -0.27, "HSE06-D3(BJ)": -0.32, "rev-vdW-DF2": -0.26, "RPBE": -0.07, "ωB97M-V": -0.27}, "agreement": "The slab's 4 methods with dispersion agree on the sign, and span 0.09 eV, or 39% of r²SCAN+rVV10's value. RPBE, without dispersion, has the same sign as r²SCAN+rVV10.", "zero_point_term_to_add_eV": {"r²SCAN+rVV10": 0.0}}, {"quantity": "reaction energy before anything leaves", "definition": "The energy of the path's end less that of the reactants apart.", "eV": {"r²SCAN+rVV10": -0.5, "CCSD(T) on a cluster": -0.64, "HSE06-D3(BJ)": -0.71, "rev-vdW-DF2": -0.53, "RPBE": 0.19, "ωB97M-V": -0.64}, "agreement": "The slab's 4 methods with dispersion agree on the sign, and span 0.21 eV, or 42% of r²SCAN+rVV10's value. RPBE, without dispersion, has the opposite sign to r²SCAN+rVV10.", "zero_point_term_to_add_eV": {"r²SCAN+rVV10": 0.03}}, {"quantity": "desorption energy of what leaves", "definition": "The energy of the products apart less that of the path's end. It includes the surface's relaxation afterwards, and no barrier to it was searched for.", "eV": {"r²SCAN+rVV10": 0.27, "CCSD(T) on a cluster": 0.36, "HSE06-D3(BJ)": 0.39, "rev-vdW-DF2": 0.27, "RPBE": -0.25, "ωB97M-V": 0.37}, "agreement": "The slab's 4 methods with dispersion agree on the sign, and span 0.12 eV, or 44% of r²SCAN+rVV10's value. RPBE, without dispersion, has the opposite sign to r²SCAN+rVV10.", "zero_point_term_to_add_eV": {"r²SCAN+rVV10": -0.03}}], "rate_constants": {"about": "log₁₀ of rates in s⁻¹ over one saddle at one site, by harmonic transition-state theory. Each takes its method's energies, and r²SCAN+rVV10's quantum vibrations of the atoms that the zero-point terms cover, with those under 50 cm⁻¹ raised to that. The spread is that of the methods with dispersion. It isn't the whole error, since tunnelling, other paths, anharmonic motion and the other atoms' entropy are left out. None is given where a barrier is too low for the theory, or from a molecule that the method binds by under 3kT. They haven't been checked against measurements, and aren't rates of growth or etching.", "tables": [{"of": "From the gas over the saddle. It's for a free site and an ideal gas at 1 Torr, and holds while adsorbed molecules mostly desorb again. None is given where they would mostly fill the site.", "rates": [{"celsius": 400, "log10_per_second": {"r²SCAN+rVV10": -10.2, "CCSD(T) on a cluster": -10.1, "HSE06-D3(BJ)": -8.2, "rev-vdW-DF2": -9.1, "RPBE": -14.5, "ωB97M-V": -9.1}, "spread_in_decades": 2.0}, {"celsius": 600, "log10_per_second": {"r²SCAN+rVV10": -7.6, "CCSD(T) on a cluster": -7.5, "HSE06-D3(BJ)": -6.1, "rev-vdW-DF2": -6.7, "RPBE": -10.9, "ωB97M-V": -6.7}, "spread_in_decades": 1.5}, {"celsius": 800, "log10_per_second": {"r²SCAN+rVV10": -5.9, "CCSD(T) on a cluster": -5.8, "HSE06-D3(BJ)": -4.6, "rev-vdW-DF2": -5.2, "RPBE": -8.5, "ωB97M-V": -5.2}, "spread_in_decades": 1.3}, {"celsius": 1000, "log10_per_second": {"r²SCAN+rVV10": -4.7, "CCSD(T) on a cluster": -4.6, "HSE06-D3(BJ)": -3.6, "rev-vdW-DF2": -4.1, "RPBE": -6.9, "ωB97M-V": -4.1}, "spread_in_decades": 1.1}]}, {"of": "From the adsorbed complex over the saddle. The molecule can desorb instead, so this doesn't rank gases by how readily they react.", "rates": [{"celsius": 400, "log10_per_second": {"r²SCAN+rVV10": -1.1, "CCSD(T) on a cluster": -2.2, "HSE06-D3(BJ)": -0.9, "rev-vdW-DF2": -0.2, "RPBE": null, "ωB97M-V": -1.3}, "spread_in_decades": 2.0}, {"celsius": 600, "log10_per_second": {"r²SCAN+rVV10": 2.0, "CCSD(T) on a cluster": 1.2, "HSE06-D3(BJ)": 2.2, "rev-vdW-DF2": 2.8, "RPBE": null, "ωB97M-V": 1.9}, "spread_in_decades": 1.6}, {"celsius": 800, "log10_per_second": {"r²SCAN+rVV10": 4.0, "CCSD(T) on a cluster": 3.3, "HSE06-D3(BJ)": 4.2, "rev-vdW-DF2": 4.6, "RPBE": null, "ωB97M-V": 3.9}, "spread_in_decades": 1.3}, {"celsius": 1000, "log10_per_second": {"r²SCAN+rVV10": 5.4, "CCSD(T) on a cluster": 4.8, "HSE06-D3(BJ)": 5.5, "rev-vdW-DF2": 5.9, "RPBE": null, "ωB97M-V": 5.3}, "spread_in_decades": 1.1}]}, {"of": "Backwards from the path's end over the saddle. The molecule can desorb instead, so this doesn't rank gases by how readily they react.", "rates": [{"celsius": 400, "log10_per_second": {"r²SCAN+rVV10": -2.4, "CCSD(T) on a cluster": -3.4, "HSE06-D3(BJ)": -2.1, "rev-vdW-DF2": -1.6, "RPBE": null, "ωB97M-V": -2.4}, "spread_in_decades": 1.8}, {"celsius": 600, "log10_per_second": {"r²SCAN+rVV10": 0.8, "CCSD(T) on a cluster": 0.1, "HSE06-D3(BJ)": 1.1, "rev-vdW-DF2": 1.5, "RPBE": null, "ωB97M-V": 0.9}, "spread_in_decades": 1.4}, {"celsius": 800, "log10_per_second": {"r²SCAN+rVV10": null, "CCSD(T) on a cluster": 2.3, "HSE06-D3(BJ)": 3.1, "rev-vdW-DF2": null, "RPBE": null, "ωB97M-V": 2.9}}, {"celsius": 1000, "log10_per_second": {"r²SCAN+rVV10": null, "CCSD(T) on a cluster": 3.8, "HSE06-D3(BJ)": 4.5, "rev-vdW-DF2": null, "RPBE": null, "ωB97M-V": 4.3}}]}]}, "notes": ["HSE06-D3(BJ)'s values are less sure, since the program warned of the saddle (dispersion reference change)."], "states": {"about": "All of these are r²SCAN+rVV10's, unless a key names another method. An atom's number is its place in the cell, and a bonded neighbour is any atom within about 1.3 times the sum of the covalent radii, which at a saddle can be a mere contact. Energies count from the surface before the step, with any arriving gas far away. An imaginary wavenumber is from DFT's curvature along a direction that the optimiser's model gave, so its size is a lower limit. Stiff vibrations are the harmonic ones above 1300 cm⁻¹, of the atoms around the reacting bonds alone. Bader's charges are left out where their basins were doubtful, and on a slab with covalent bonds between like atoms, where their signs can mislead. Löwdin's are on another scale, and are too positive by the electrons that their orbitals miss, as their mean shows. A slab's gap and edges are those of the whole thin slab at its k-points, surface states and underside included, so they aren't the material's own. Those points omit Γ, so they can overstate even the slab's gap, and serve only to compare states. Where a molecule has no bound empty level, its LUMO is a state of its box. The dipole is the whole cell's, and is positive where its positive end is on top.", "in_order": [{"state": "the surface before the step", "is": "a minimum", "lengths_Å": {"Si11–H159": 1.49}, "stiff_vibrations_per_cm": [2154, 2161], "bonded_neighbours_Å": {"Si11": "H159 1.49, Si23 2.36, Si27 2.36, Si12 2.41", "H159": "Si11 1.49"}, "loewdin_charges_e": {"Si11": 0.15, "H159": -0.04, "mean of all atoms": 0.04}, "gap_eV": {"r²SCAN+rVV10": 1.98, "HSE06-D3(BJ)": 2.43}, "band_edges_from_the_vacuum_eV": {"r²SCAN+rVV10": {"highest_filled": -5.37, "lowest_empty": -3.4}, "HSE06-D3(BJ)": {"highest_filled": -5.62, "lowest_empty": -3.19}}, "dipole_e_Å": 0.21}, {"state": "the arriving gas", "is": "a molecule of Si₃H₈", "lengths_Å": {"H163–Si161": 3.19, "Si162–Si161": 2.34, "Si162–H163": 1.48}, "stiff_vibrations_per_cm": [2191, 2198, 2209, 2213, 2217, 2218, 2220, 2222], "bonded_neighbours_Å": {"Si161": "H171 1.49, H170 1.49, Si162 2.34, Si166 2.34", "Si162": "H163 1.48, H165 1.49, H164 1.49, Si161 2.34", "H163": "Si162 1.48"}, "loewdin_charges_e": {"Si161": 0.24, "Si162": 0.4, "H163": -0.06, "mean of all atoms": 0.05}, "homo_lumo_gap_eV": {"r²SCAN+rVV10": 6.35, "HSE06-D3(BJ)": 6.88}}, {"state": "the adsorbed complex", "is": "a minimum off the path, the lowest that was found with the gas whole, which may lie at another site", "energy_eV": -0.43, "lengths_Å": {"H163–Si161": 3.21, "Si162–Si161": 2.35, "Si162–H163": 1.49, "Si162–H159": 2.75, "Si161–H159": 2.81}, "bonded_neighbours_Å": {"H159": "Si11 1.49", "Si161": "H171 1.49, H170 1.49, Si166 2.34, Si162 2.35", "Si162": "H165 1.49, H164 1.49, H163 1.49, Si161 2.35", "H163": "Si162 1.49"}, "loewdin_charges_e": {"H159": -0.08, "Si161": 0.22, "Si162": 0.38, "H163": -0.1, "mean of all atoms": 0.04}, "gap_eV": {"r²SCAN+rVV10": 1.97, "HSE06-D3(BJ)": 2.43}, "dipole_e_Å": 0.18}, {"state": "the path's start", "is": "a minimum", "energy_eV": -0.38, "lengths_Å": {"Si162–Si11": 4.25, "Si162–H159": 3.44, "H163–Si161": 3.2, "Si162–Si161": 2.34, "Si162–H163": 1.49, "Si11–H159": 1.49}}, {"state": "the saddle", "is": "a saddle", "energy_eV": 1.44, "lengths_Å": {"Si162–Si11": 2.89, "Si162–H159": 2.06, "H163–Si161": 1.54, "Si162–Si161": 2.74, "Si162–H163": 1.91, "Si11–H159": 1.52}, "angles_deg": {"Si161–Si162–Si11": 151, "H163–Si162–Si11": 175, "H159–Si11–Si162": 43, "Si161–Si162–H159": 176, "H163–Si162–H159": 145, "Si11–H159–Si162": 106, "Si162–Si161–H163": 43, "Si162–H163–Si161": 104}, "imaginary_wavenumber_per_cm": 77, "bonded_neighbours_Å": {"Si11": "H159 1.52, Si27 2.36, Si23 2.37, Si12 2.40, Si162 2.89", "H159": "Si11 1.52", "Si161": "H170 1.48, H171 1.50, H163 1.54, Si166 2.34, Si162 2.74", "Si162": "H164 1.51, H165 1.51, Si161 2.74, Si11 2.89", "H163": "Si161 1.54"}, "loewdin_charges_e": {"Si11": 0.17, "H159": -0.03, "Si161": 0.43, "Si162": 0.09, "H163": -0.02, "mean of all atoms": 0.04}, "gap_eV": {"r²SCAN+rVV10": 1.92, "HSE06-D3(BJ)": 2.38}, "dipole_e_Å": 0.24}, {"state": "the path's end", "is": "a minimum", "energy_eV": -0.5, "lengths_Å": {"Si162–Si11": 2.35, "Si162–H159": 1.49, "H163–Si161": 1.48, "Si162–Si161": 5.5, "Si162–H163": 5.17, "Si11–H159": 3.15}, "bonded_neighbours_Å": {"Si11": "Si162 2.35, Si23 2.36, Si27 2.36, Si12 2.41", "H159": "Si162 1.49", "Si161": "H163 1.48, H171 1.49, H170 1.49, Si166 2.34", "Si162": "H164 1.49, H165 1.49, H159 1.49, Si11 2.35", "H163": "Si161 1.48"}, "loewdin_charges_e": {"Si11": 0.0, "H159": -0.07, "Si161": 0.39, "Si162": 0.4, "H163": -0.07, "mean of all atoms": 0.04}, "gap_eV": {"r²SCAN+rVV10": 1.97, "HSE06-D3(BJ)": 2.42}, "dipole_e_Å": 0.22}, {"state": "the surface after the step", "is": "a minimum", "lengths_Å": {"Si162–Si11": 2.34, "Si162–H159": 1.49, "Si11–H159": 3.18}, "stiff_vibrations_per_cm": [2152, 2199, 2209, 2212], "bonded_neighbours_Å": {"Si11": "Si162 2.34, Si23 2.36, Si27 2.36, Si12 2.41", "H159": "Si162 1.49", "Si162": "H164 1.49, H165 1.49, H159 1.49, Si11 2.34"}, "loewdin_charges_e": {"Si11": 0.0, "H159": -0.07, "Si162": 0.41, "mean of all atoms": 0.04}, "gap_eV": {"r²SCAN+rVV10": 1.98, "HSE06-D3(BJ)": 2.43}, "band_edges_from_the_vacuum_eV": {"r²SCAN+rVV10": {"highest_filled": -5.38, "lowest_empty": -3.4}, "HSE06-D3(BJ)": {"highest_filled": -5.63, "lowest_empty": -3.2}}, "dipole_e_Å": 0.2}, {"state": "the leaving gas", "is": "a molecule of Si₂H₆", "lengths_Å": {"H163–Si161": 1.48}, "stiff_vibrations_per_cm": [2208, 2214, 2216, 2218, 2225, 2227], "bonded_neighbours_Å": {"Si161": "H170 1.48, H163 1.48, H171 1.48, Si166 2.33", "H163": "Si161 1.48"}, "loewdin_charges_e": {"Si161": 0.4, "H163": -0.07, "mean of all atoms": 0.05}, "homo_lumo_gap_eV": {"r²SCAN+rVV10": 7.19, "HSE06-D3(BJ)": 7.48}}]}, "structures": {"about": "Positions in Å of the reacting groups and the atoms that hold them, with the vacuum along +z. The slab is periodic in its plane, so two bonded atoms may be printed a cell apart. The minima and saddles are r²SCAN+rVV10's.", "the path's start": "Si11 8.39 7.68 14.98; Si12 10.80 7.68 14.99; Si23 7.79 5.76 13.76; Si27 7.79 9.61 13.78; H159 7.84 7.65 16.37; Si161 11.93 10.17 19.16; Si162 9.81 9.36 18.62; H163 8.75 9.98 19.46; H164 9.76 7.89 18.81; H165 9.50 9.65 17.19; Si166 13.59 9.17 17.86; H167 14.94 9.61 18.29; H168 13.50 7.69 18.00; H169 13.42 9.51 16.42; H170 11.97 11.65 19.01; H171 12.21 9.85 20.59", "the saddle": "Si11 8.45 7.69 14.97; Si12 10.84 7.66 14.99; Si23 7.80 5.76 13.76; Si27 7.79 9.63 13.80; H159 7.83 7.55 16.36; Si161 10.04 10.66 19.25; Si162 8.76 8.95 17.55; H163 8.82 9.74 19.29; H164 8.96 7.69 18.36; H165 7.30 9.23 17.83; Si166 12.07 9.56 18.85; H167 13.11 10.12 19.75; H168 11.89 8.12 19.17; H169 12.52 9.71 17.45; H170 9.76 11.85 18.41; H171 10.01 11.11 20.68", "the path's end": "Si11 8.39 7.68 15.00; Si12 10.80 7.68 14.99; Si23 7.80 5.77 13.75; Si27 7.80 9.60 13.76; H159 6.15 6.75 17.00; Si161 9.25 12.41 18.91; Si162 7.40 7.55 17.12; H163 7.77 12.39 18.92; H164 8.30 6.89 18.09; H165 7.04 8.90 17.64; Si166 10.10 10.24 18.72; H167 11.58 10.24 18.78; H168 9.58 9.40 19.83; H169 9.69 9.61 17.43; H170 9.71 13.28 17.79; H171 9.72 13.01 20.19"}, "run_times": ["relaxations with the learned potential PET-MAD and D3(BJ) (160 atoms): 26 s on 8 vCPUs (AMD EPYC).", "search for the step's paths with the learned potential PET-MAD and D3(BJ) (171 atoms): 5,951 s on 16 vCPUs (AMD EPYC).", "r²SCAN+rVV10 relaxation in our DFT code, with the learned potential PET-MAD choosing the steps, 5 runs (160 to 171 atoms): 46 to 124 s each on 16 vCPUs (AMD EPYC, Intel Xeon).", "r²SCAN+rVV10 single point in our DFT code, with a search for lower electronic states, 8 runs (160 to 171 atoms): 88 to 156 s each on 16 vCPUs (AMD EPYC, Intel Xeon).", "r²SCAN+rVV10 relaxation of a molecule in our DFT code, with the learned potential PET-MAD choosing the steps, 2 runs (8 to 11 atoms): 22 to 28 s each on 8 vCPUs (AMD EPYC).", "r²SCAN+rVV10 single point of a molecule in our DFT code, with a search for lower electronic states, 2 runs (8 to 11 atoms): 29 to 31 s each on 8 vCPUs (AMD EPYC).", "r²SCAN+rVV10 search for saddles and their ends in our DFT code, with the learned potential PET-MAD choosing the steps (171 atoms): 2,034 s on 16 vCPUs (AMD EPYC).", "rev-vdW-DF2 single point of a molecule in our DFT code, with a search for lower electronic states, 2 runs (8 to 11 atoms): 13 to 23 s each on 8 vCPUs (AMD EPYC).", "RPBE single point of a molecule in our DFT code, with a search for lower electronic states, 2 runs (8 to 11 atoms): 8 to 16 s each on 8 vCPUs (AMD EPYC).", "HSE06-D3(BJ) single point of a molecule in our DFT code, with a search for lower electronic states, 2 runs (8 to 11 atoms): 28 to 33 s each on 8 vCPUs (AMD EPYC).", "ωB97M-V single point of a molecule in our DFT code, with a search for lower electronic states, 2 runs (8 to 11 atoms): 80 to 118 s each on 8 vCPUs (AMD EPYC, Intel Xeon).", "rev-vdW-DF2 single point in our DFT code, with a search for lower electronic states (160 atoms): 60 s on 16 vCPUs (AMD EPYC).", "RPBE single point in our DFT code, with a search for lower electronic states (160 atoms): 47 s on 16 vCPUs (AMD EPYC).", "HSE06-D3(BJ) single point in our DFT code, with a search for lower electronic states (160 atoms): 34 s on one H200.", "ωB97M-V single point in our DFT code, with a search for lower electronic states (160 atoms): 67 s on one H200.", "rev-vdW-DF2 single points on 4 structures in our DFT code, with a search for lower electronic states (171 atoms): 402 s on 16 vCPUs (AMD EPYC).", "RPBE single points on 4 structures in our DFT code, with a search for lower electronic states (171 atoms): 315 s on 16 vCPUs (AMD EPYC).", "HSE06-D3(BJ) single points on 4 structures in our DFT code, with a search for lower electronic states (171 atoms): 88 s on one H200.", "ωB97M-V single points on 4 structures in our DFT code, with a search for lower electronic states (171 atoms): 294 s on one H200.", "r²SCAN+rVV10 force constants by finite differences in our DFT code, 5 runs (160 to 171 atoms): 451 to 1,744 s each on 16 vCPUs (AMD EPYC).", "r²SCAN+rVV10 force constants by finite differences in our DFT code, 2 runs (8 to 11 atoms): 198 to 328 s each on 8 vCPUs (AMD EPYC).", "single points of a molecule or a capped cluster in HSE06-D3(BJ), ωB97M-V, r²SCAN+rVV10, in a triple-zeta basis, in our DFT code, 7 runs (8 to 25 atoms): 5 to 25 s each on 8 vCPUs (AMD EPYC).", "CCSD(T) of a molecule or a capped cluster in a triple-zeta basis, with MP2 in a quadruple-zeta one, in our DFT code, 4 runs (8 to 17 atoms): 13 to 114 s each on 8 vCPUs (AMD EPYC).", "CCSD(T) of a molecule or a capped cluster in a triple-zeta basis, with MP2 in a quadruple-zeta one, in our DFT code, 3 runs (25 atoms): 187 to 235 s each on 16 vCPUs (AMD EPYC, Intel Xeon)."]}